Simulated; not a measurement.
{"formula": "La5Au4In", "space_group": "P4/mmm", "property": "Mössbauer parameters", "of": {"nucleus": "197Au"}, "method": {"name": "r²SCAN", "program": "dft", "known_error": "Those of linear gold(I) were 11 to 38% too small, and those of square-planar gold(III) up to 1.9 mm/s off, most of all where the measured one is near zero."}, "notes": ["Spin–orbit coupling is left out, which can move the gradients at and beside Au and In. In our tests it moved some heavy elements' by next to nothing, and Bi's in Bi₂Se₃ by over half.", "The line was fitted to shifts from −1.47 to +2.45 mm/s, so one outside that range may be further off."], "caution": "Some of these results are doubtful; see the notes after them.", "structure": {"cell": {"a": 3.773, "c": 19.401}, "sites": [["La", "1a", 0, 0, 0], ["La", "2g", 0, 0, 0.1951], ["La", "2g", 0, 0, 0.3887], ["Au", "2h", 0.5, 0.5, 0.097], ["Au", "2h", 0.5, 0.5, 0.2903], ["In", "1d", 0.5, 0.5, 0.5]], "relaxed_in": "r²SCAN", "starting_structure": "a calculated one from the Alexandria database"}, "values": {"sites": {"Au1": {"isomer_shift_mm_per_s": null, "quadrupole_splitting_mm_per_s": -0.07}, "Au2": {"isomer_shift_mm_per_s": null, "quadrupole_splitting_mm_per_s": 0.25, "Vzz_1e21_V_per_m2": 2.32, "asymmetry": 0, "Vzz_axis": "along c"}}}, "ground_state": {"method": "r²SCAN", "program": "dft", "energy_above_hull_meV_per_atom": 56, "magnetic_order": "none"}, "notes_on_the_results": {"notes": ["The parameters are for atoms at rest. Velocities are for the γ ray of 77.3 keV. The splitting has the sign of eQVzz, for the ground level's tabulated quadrupole moment Q of +547 mb (Stone, IAEA, INDC(NDS)-0833, 2021). A site's number counts its element's sites in the structure's order.", "At Au1 the isomer shift comes out as +6.66 mm/s.", "At Au1, a coarser mesh of k-points changes the quadrupole splitting by 0.04 mm/s.", "So its gradient, in 10²¹ V/m², isn't given as a value: Vzz = −0.68 along c and η = 0.", "At Au2 the isomer shift comes out as +6.77 mm/s.", "At Au2, a coarser mesh of k-points changes the quadrupole splitting by 0.02 mm/s.", "By Löwdin's projections in the DFT code, Au1's d orbitals hold 9.60 electrons, and dxy + dx²−y² − (dxz + dyz)/2 − dz² is 0.00, with z along the axis of Vzz; Au2's d orbitals hold 9.60 electrons, and dxy + dx²−y² − (dxz + dyz)/2 − dz² is −0.01, with z along the axis of Vzz. These counts move charge from anions to cations, so they compare only between sites with like neighbours, and to about 0.03 electron. A positive imbalance makes Vzz more positive, but uneven p orbitals, which aren't counted, often outweigh it.", "The isomer shift is against a source in Pt, from the density at the nucleus by a straight line that is fitted to the measured shifts of 12 sites. It misses those by nearly a fifth of their range, so the shift isn't given as a value."]}, "run_times": {"this_property": ["r²SCAN single point with electric field gradients (10 atoms, 1,350 k-points): 3.8 min on 4 vCPUs (Intel Xeon).", "r²SCAN single point with electric field gradients on a coarser k-mesh as a check (10 atoms, 676 k-points): 79 s on 4 vCPUs (Intel Xeon).", "r²SCAN single point (10 atoms, 324 k-points): 41 s on 4 vCPUs (AMD EPYC).", "Together these used 23 vCPU-minutes."]}}